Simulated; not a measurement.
{"formula": "Hf3Zn", "space_group": "Pm-3m", "property": "Bader charges", "method": {"name": "r²SCAN, with Bader's analysis of the density", "program": "our DFT code", "known_error": "In our tests on over 100 crystals, our DFT code's and VASP's mean charges of an element differed by 0.01 e in the median, and by about 0.3 e at most, in perchlorates, where our DFT code's match a calculation with all the electrons."}, "notes": ["A Bader charge is not an oxidation state: in a salt it's usually smaller, and in an alloy it also counts how the atoms share the space.", "Our own script averages the atoms' charges, and gives any maximum of the density on a bond between two like atoms of a non-metal or metalloid to those atoms.", "Electrons between the atoms, as in an electride, count as an atom's unless the density has a maximum there.", "The values leave out spin–orbit coupling."], "structure": {"cell": {"a": 4.29}, "sites": [["Hf", "3c", 0, 0.5, 0.5], ["Zn", "1a", 0, 0, 0]], "relaxed_in": "r²SCAN", "starting_structure": "a calculated one from the Alexandria database"}, "values": {"mean_charges_e": {"Hf": 0.4, "Zn": -1.2}, "mean_basin_volumes_Å3": {"Hf": 19.4, "Zn": 20.8}}, "ground_state": {"method": "r²SCAN", "program": "our DFT code", "energy_above_hull_meV_per_atom": 88, "magnetic_order": "none"}, "run_times": {"this_property": ["Our DFT code, r²SCAN single point with Bader charges (4 atoms, 2,916 k-points): 16 s on 4 vCPUs (Intel Xeon)."]}}